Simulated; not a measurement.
{"reaction": "BH2(OiPr) → BH + iPrOH", "what": "Reductive elimination of H–OiPr from isopropoxyborane, in the gas", "ligands": {"OiPr": "isopropoxo"}, "about": "Each species is calculated as one uncharged molecule in vacuum, in its lowest form found, whatever its form in a real solid, liquid or vapour. Molecules are chosen to fill series, and some have never been made.", "series": ["Reductive elimination of H–OiPr from MH2(OiPr), in the gas", "Reductive elimination of H–X from BH2X, in the gas"], "method": {"program": "The DFT code, in Gaussian basis sets, with all electrons and scalar relativity (X2C).", "structures": "Shapes, conformers and spins were searched with the learned potential OrbMol-v2. The lowest few of each spin were then relaxed in PBE0-D3(BJ), which also gave the harmonic vibrations. That used x2c-TZVPPall on C and H, and the energies' basis on other atoms.", "energies": "Single points on those structures, each with a search for lower electronic states, in x2c-TZVPPall (quadruple zeta from K on) with added diffuse functions, and with no counterpoise correction. Open shells are unrestricted, and so is a singlet where that lowers it. Each species has the spin that is lowest in ωB97M-V, which is the main method. ωB97M(2) is a double hybrid.", "CCSD(T)": "On restricted Hartree–Fock orbitals, in x2c-TZVPPall, plus MP2's change on going to x2c-QZVPPall with added diffuse functions. Hf to Hg instead have cc-pwCVTZ-PP and cc-pwCVQZ-PP, with core potentials. The valence is correlated, with any shells just under it, and the rest is frozen. It isn't extrapolated to a complete basis.", "thermal_terms": "An ideal gas at 1 bar, of rigid rotors with PBE0-D3(BJ)'s unscaled harmonic vibrations. The entropy of modes under about 100 cm⁻¹ is damped by Grimme's formula. Only one conformer counts, so entropies and free energies of floppy molecules are rough. All the methods share these terms, and the spin–orbit shift.", "charges_and_bond_orders": "Intrinsic charges and spin populations come from the DFT code's own form of intrinsic atomic orbitals, and bond orders are Wiberg–Mayer indices in similar orbitals.", "spin_orbit_coupling": "Only degenerate radicals' first-order lowering is counted, from their PBE0 orbitals, or for a free atom from the DFT code's built-in PBE atom."}, "check_against_measurements": "This reaction counts as unchecked, as the check had too few cases like it. On 16 measured enthalpies of reductive elimination (of H2, CH4, SiH4 or a halogen, mostly from groups 13 and 14), ωB97M-V is off by a mean of 11 kJ/mol (3.7%), and passes the marks that were set beforehand.", "check_of_the_search": "Of 139 random reactions that were searched again, with 2.5 times the effort and other random starts, 0 of 263 species and 2 of 32 saddles came out over 4 kJ/mol lower. The largest fall in a barrier was 41 kJ/mol (13%). The reaction enthalpies moved by a mean of 0.1 kJ/mol (0.04%). That leaves out 1 whose repeat hadn't ended.", "doubts": ["Some of these results are doubtful; see the notes after them."], "products_less_reactants": {"enthalpy_at_298_K_kJ_per_mol": {"ωB97M-V": 500.6, "PBE0-D3(BJ)": 517.7, "r²SCAN-D4": 521.9, "ωB97M(2)": 506.5, "CCSD(T)": 482.8}, "agreement": "The 5 values agree on its sign. They span 39 kJ/mol, or 8% of ωB97M-V's.", "its_parts_kJ_per_mol": {"ωB97M-V electronic energy": 512.6, "spin–orbit shift": 0.0, "PBE0-D3(BJ) zero-point energy": -17.6, "heating to 298 K": 5.6}, "PBE0-D3(BJ)_entropy_at_298_K_J_per_mol_K": 150, "ωB97M-V_Gibbs_energy_at_1_bar_kJ_per_mol": {"298 K": 456, "500 K": 424, "700 K": 392}, "D3(BJ)_dispersion's_part_of_PBE0's_value_kJ_per_mol": 4.2}, "barrier": {"path": "One step, in the reactant's spin, in which a hydrogen moves from the centre to the ligand, which leaves. No other mechanism was searched, and one may be faster.", "search": "It's the lowest found in 24 tries with the learned potential OrbMol-v2, refined in PBE0-D3(BJ). Only the potential's own saddle, which lies close by, was followed downhill to both sides.", "check_against_measurements": "This reaction counts as unchecked, as the check had too few cases like it. A check on 9 measured activation energies (of β-hydride elimination from alkyls of B, Al and Ga, and of the decay of SiH4, Si2H6 and GeH4) missed its marks, as only 5 gave a saddle in PBE0. With ωB97M-V added for such saddles, 9 of the same cases give one, and ωB97M-V is off by a mean of 10 kJ/mol (6.3%), and most on Si2H6, whose saddle lies under its products. Its changes between like molecules are 83% off, and too few are clear for a verdict.", "notes": ["In enthalpy the saddle lies below the separate products, so parting those takes more than this barrier."], "from_the_separate_reactants_to_the_saddle_without_tunnelling": {"enthalpy_at_298_K_kJ_per_mol": {"ωB97M-V": 453.4, "PBE0-D3(BJ)": 451.3, "r²SCAN-D4": 447.9, "ωB97M(2)": 461.8, "CCSD(T)": 454.5}, "agreement": "The 5 values agree on its sign. They span 14 kJ/mol, or 3% of ωB97M-V's.", "its_parts_kJ_per_mol": {"ωB97M-V electronic energy": 467.4, "spin–orbit shift": 0.0, "PBE0-D3(BJ) zero-point energy": -14.9, "heating to 298 K": 0.9}, "PBE0-D3(BJ)_entropy_at_298_K_J_per_mol_K": 11, "ωB97M-V_Gibbs_energy_at_1_bar_kJ_per_mol": {"298 K": 450, "500 K": 447, "700 K": 444}, "D3(BJ)_dispersion's_part_of_PBE0's_value_kJ_per_mol": -1.7}, "saddle_in_PBE0-D3(BJ)": {"imaginary_wavenumber_cm⁻¹": 1244, "breaking": [{"bond": "B–H", "length_Å": 1.568, "order": 0.35}, {"bond": "B–O", "length_Å": 1.495, "order": 1.02}], "forming": [{"bond": "O–H", "length_Å": 1.059, "order": 0.5}], "moving_hydrogen's_intrinsic_charge_e": 0.36, "centre's_intrinsic_charge_e": -0.21, "atoms_Å": "B 0.000 0.000 0.000; H 0.140 -0.656 1.018; H -0.609 1.334 -0.554; C -0.727 3.529 1.422; C -0.467 2.070 1.670; C 0.659 1.778 2.618; O -0.072 1.451 0.351; H -1.027 4.014 2.353; H -1.526 3.675 0.694; H 0.175 4.021 1.055; H -1.378 1.551 1.972; H 1.552 2.341 2.343; H 0.371 2.055 3.634; H 0.892 0.711 2.616"}}, "rates": {"method": "Transition-state theory for this one path, with no tunnelling or recrossing. It's capped where the step or its reverse would outrun the collisions of hard spheres 5 Å across. It's the forward rate alone, in the high-pressure limit, so a small molecule at a reactor's pressure can be far slower, and a surface far faster. The rates aren't checked against measurements, and an error of 10 kJ/mol changes one 8-fold at 300 °C. The methods share their entropies, whose error can be tenfold too, and isn't in the spread.", "200 °C": {"log10_of_the_rate_per_s": {"ωB97M-V": -37.2, "PBE0-D3(BJ)": -39.1, "r²SCAN-D4": -39.5, "ωB97M(2)": -37.8, "CCSD(T)": -36.6}, "spread_across_methods_in_powers_of_ten": 3.0, "in_ωB97M-V": {"set_by": "the products' parting", "ΔH_kJ_per_mol": 502, "log10_of_the_prefactor_of_exp(−ΔH/RT)_per_s": 18.2}}, "300 °C": {"log10_of_the_rate_per_s": {"ωB97M-V": -27.6, "PBE0-D3(BJ)": -29.1, "r²SCAN-D4": -29.5, "ωB97M(2)": -28.4, "CCSD(T)": -27.7}, "spread_across_methods_in_powers_of_ten": 1.9, "in_ωB97M-V": {"set_by": "the saddle", "ΔH_kJ_per_mol": 454, "log10_of_the_prefactor_of_exp(−ΔH/RT)_per_s": 13.8}}, "400 °C": {"log10_of_the_rate_per_s": {"ωB97M-V": -21.4, "PBE0-D3(BJ)": -22.1, "r²SCAN-D4": -22.4, "ωB97M(2)": -22.0, "CCSD(T)": -21.5}, "spread_across_methods_in_powers_of_ten": 1.0, "in_ωB97M-V": {"set_by": "the saddle", "ΔH_kJ_per_mol": 455, "log10_of_the_prefactor_of_exp(−ΔH/RT)_per_s": 13.9}}}, "species": [{"species": "BH2(OiPr)", "name": "isopropoxyborane", "formula": "C3H9BO", "spin": "singlet", "starts_relaxed": {"by the learned potential": 32, "by DFT, until clearly higher": 1}, "in_PBE0-D3(BJ)": {"bonds_to_the_centre": [{"ligand": "H", "count": 2, "distances_Å": {"B–H": 1.196}, "bond_order": 0.97, "relaxed_force_constant_N_per_m": 372, "ligand's_intrinsic_charge_e": 0.01}, {"ligand": "OiPr", "count": 1, "distances_Å": {"B–O": 1.337}, "bond_order": 1.31, "relaxed_force_constant_N_per_m": 711, "ligand's_intrinsic_charge_e": -0.13}], "angles_degrees": {"H–B–H": [123], "H–B–O": [117, 120]}, "centre's_charge_e": {"intrinsic": 0.14, "Bader": 2.05}, "dipole_moment_D": 1.82, "highest_filled_level_eV": -8.48, "orbital_gap_eV": 8.06, "zero_point_energy_kJ_per_mol": 315.5, "entropy_at_298_K_J_per_mol_K": 325, "strongest_harmonic_infrared_bands_[cm⁻¹,km/mol]": [[1409, 127], [1420, 166], [2536, 120], [2642, 179], [3138, 78]], "atoms_Å": "B 0.000 0.000 0.000; H 0.552 -0.590 -0.882; H -0.934 -0.460 0.604; C -0.634 3.295 0.711; C -0.112 2.021 1.336; C 0.946 2.276 2.385; O 0.464 1.217 0.302; H -1.080 3.936 1.474; H -1.391 3.076 -0.042; H 0.181 3.843 0.233; H -0.943 1.459 1.778; H 1.797 2.800 1.944; H 0.541 2.890 3.191; H 1.303 1.338 2.812"}}, {"species": "BH", "name": "boron monohydride", "formula": "HB", "spin": "singlet", "spins_tried": ["singlet", "triplet"], "starts_relaxed": {"by the learned potential": 18, "by DFT, until clearly higher": 2}, "in_PBE0-D3(BJ)": {"bonds_to_the_centre": [{"ligand": "H", "count": 1, "distances_Å": {"B–H": 1.234}, "bond_order": 1.0, "relaxed_force_constant_N_per_m": 301, "ligand's_intrinsic_charge_e": 0.01}], "centre's_charge_e": {"intrinsic": -0.01, "Bader": 0.68}, "dipole_moment_D": 1.41, "highest_filled_level_eV": -6.81, "orbital_gap_eV": 4.51, "zero_point_energy_kJ_per_mol": 14.1, "entropy_at_298_K_J_per_mol_K": 172, "strongest_harmonic_infrared_bands_[cm⁻¹,km/mol]": [[2352, 261]], "atoms_Å": "B 0.000 0.000 0.000; H -0.679 0.553 0.870"}}, {"species": "iPrOH", "name": "isopropanol", "formula": "C3H8O", "smiles": "CC(C)O", "spin": "singlet"}], "notes_on_the_results": {"doubts": ["The DFT code warned of BH in r²SCAN-D4 (unstable start), so that method's value is less sure."]}, "run_times": ["search over shapes, conformers and spins, with the learned potential OrbMol-v2, 3 runs (2 to 14 atoms): 12 to 42 s each on 4 vCPUs (AMD EPYC).", "PBE0-D3(BJ) relaxations and vibrations, in the DFT code, 3 runs (2 to 14 atoms): 19 to 97 s each on 4 vCPUs (AMD EPYC).", "single points in four functionals, with PBE0's charges and bond orders, in the DFT code, 4 runs (2 to 14 atoms): 21 to 131 s each on 4 vCPUs (AMD EPYC).", "CCSD(T) in a triple-zeta basis, and MP2 in a quadruple-zeta one, in the DFT code, 2 runs (14 atoms): 40 to 47 s each on 16 vCPUs (AMD EPYC).", "CCSD(T) in a triple-zeta basis, and MP2 in a quadruple-zeta one, in the DFT code (2 atoms): 8 s on 4 vCPUs (AMD EPYC).", "CCSD(T) in a triple-zeta basis, and MP2 in a quadruple-zeta one, in the DFT code (12 atoms): 17 s on 8 vCPUs (AMD EPYC).", "search for the saddle point, with the learned potential OrbMol-v2 (14 atoms): 144 s on 4 vCPUs (AMD EPYC).", "PBE0-D3(BJ) saddle search and vibrations, in the DFT code (14 atoms): 76 s on 4 vCPUs (AMD EPYC)."]}